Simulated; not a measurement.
{"formula": "Mn3Al9Si", "space_group": "P6_3/mmc", "property": "core-level shift in X-ray photoemission", "of": {"line": "Al 2p", "reference": "aluminium, in space group 225"}, "method": {"name": "r²SCAN without spin–orbit coupling, with a core electron lifted to the Fermi level on one atom in a supercell of 78 atoms, and the valence electrons relaxed (ΔSCF). Our own script subtracts the reference crystal's result", "program": "VASP 6.6.1", "known_error": "Our only tests on magnets were ten lines of Fe, Co, Ni, NiO, Co₃Sn₂S₂, CuBi₂O₄ and VN (to which r²SCAN gives moments), of which divalent Cu's lay 1.5 eV below the measured one, and the others from 0.7 below to 0.4 above, while in ionic oxides without moments most lines were about 1 eV too high."}, "notes": ["The sites of Al are numbered as the structure lists them, and a value without a site is the mean over its atoms.", "A positive shift is a higher binding energy than the reference's. The initial-state part is from the level's depth in the ground state, and the screening part is positive where the hole is screened less well than in the reference. Satellites, vibrations and surfaces are left out.", "The level's depth is from the crystal's own cell, and the screening part from two runs of the supercell with the same settings, with the hole and without. There the hole's atom is a species of its own, and the others may have softer PAW files.", "The reference was calculated at its measured structure.", "The remaining notes are on the crystal's structure and ground state.", "r²SCAN can give a metal moments that are too large, or that the real one lacks, and can choose the wrong order."], "structure": {"cell": {"a": 7.47, "c": 7.677}, "sites": [["Mn", "6h", 0.1166, 0.2332, 0.25], ["Al", "6h", 0.4574, 0.9148, 0.25], ["Al", "12k", 0.2026, 0.4052, 0.562], ["Si", "2a", 0, 0, 0]], "relaxed_in": "r²SCAN", "starting_structure": "a calculated one from the Materials Project"}, "values": {"binding_energy_from_the_fermi_level_eV": 72.55, "binding_energy_shift_eV": -0.15, "initial_state_part_eV": -0.33, "screening_part_eV": 0.18, "binding_energy_from_the_fermi_level_by_site_eV": {"Al1": 72.35, "Al2": 72.66}, "binding_energy_shift_by_site_eV": {"Al1": -0.35, "Al2": -0.04}, "initial_state_part_by_site_eV": {"Al1": -0.6, "Al2": -0.2}, "screening_part_by_site_eV": {"Al1": 0.24, "Al2": 0.15}, "counted_from": "the Fermi level", "reference_counted_from": "the Fermi level"}, "ground_state": {"method": "r²SCAN", "program": "our DFT code", "energy_above_hull_meV_per_atom": 0, "magnetic_order": "ferromagnetic"}, "notes_on_the_results": {"notes": ["The spins were started in the crystal's ferromagnetic order. The reference, aluminium, is calculated with no moments allowed, so any shift includes what the moments themselves do."]}, "run_times": {"this_property": ["VASP, r²SCAN ground state with its core levels, 2 runs: 12 s (1 atom, 23×23×23 k-mesh) and 7.2 min (26 atoms, 7×7×7 k-mesh, spin-polarised) on 16 vCPUs (AMD EPYC).", "VASP, r²SCAN ΔSCF core-level binding energy from a ground state and a core-hole run, 3 runs: from 77 s (27 atoms, 4×4×4 k-mesh) to 24 min (78 atoms, 36 k-points, spin-polarised) on 16 vCPUs (AMD EPYC), summing to 48 min.", "Together these used 15 vCPU-hours.", "Its runs, timed or not, include those on its reference."]}}